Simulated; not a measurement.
{"formula": "Sr2PdPt2", "space_group": "Immm", "property": "electric field gradients and quadrupole couplings", "method": {"name": "r²SCAN", "program": "our DFT code", "known_error": "These runs use's own PAW data, which differ from the ground state's."}, "notes": ["The gradients are for atoms at rest. Vzz is the tensor's principal value of largest size. A coupling is the size of eQVzz/h, for the isotope's tabulated quadrupole moment Q (Stone, IAEA, INDC(NDS)-0833, 2021).", "Spin–orbit coupling is left out, which can move the gradients at and beside Pt. In our tests it moved some heavy elements' by next to nothing, and Bi's in Bi₂Se₃ by over half.", "We haven't compared a gradient at Pt with measurement, so the known error doesn't cover it."], "caution": "Some of these results are doubtful; see the notes after them.", "structure": {"cell": {"a": 4.636, "b": 5.494, "c": 9.086}, "sites": [["Sr", "4i", 0, 0, 0.3047], ["Pd", "2b", 0, 0.5, 0.5], ["Pt", "4g", 0, 0.2552, 0]], "relaxed_in": "r²SCAN", "starting_structure": "a calculated one from the Alexandria database"}, "values": {"sites": {"Sr": {"Vzz_1e21_V_per_m2": -5.66, "asymmetry": 0.62, "isotope": "87Sr", "quadrupole_coupling_size_MHz": 41.8, "highest_NQR_line_MHz": 6.74}, "Pd": {"Vzz_1e21_V_per_m2": 6.67, "asymmetry": 0.85, "isotope": "105Pd", "quadrupole_coupling_size_MHz": 106, "highest_NQR_line_MHz": 28.8}, "Pt": {"Vzz_1e21_V_per_m2": 28.1, "asymmetry": 0.87, "Vzz_axis": "along c"}}}, "ground_state": {"method": "r²SCAN", "program": "our DFT code", "energy_above_hull_meV_per_atom": 15, "magnetic_order": "none"}, "notes_on_the_results": {"notes": ["By Löwdin's projections in our DFT code, Pt's d orbitals hold 9.11 electrons, and dxy + dx²−y² − (dxz + dyz)/2 − dz² is −0.15, with z along the axis of Vzz. These counts move charge from anions to cations, so they compare only between sites with like neighbours, and to about 0.03 electron. A positive imbalance makes Vzz more positive, but uneven p orbitals, which aren't counted, often outweigh it.", "The gradient at Pd and Pt is what is left of large parts that cancel. In our repeats of gradients over 0.3 × 10²¹ V/m² that passed our other checks, our DFT code's and VASP's sizes differed by over a quarter at 3 of 36 sites of Pd.", "At Sr and Pd, a coarser mesh of k-points may change the gradient by up to a quarter, or by 0.04 × 10²¹ V/m² where it is small.", "Where the asymmetry is near 1, Vzz's sign and axis say little."]}, "run_times": {"this_property": ["Our DFT code, r²SCAN single point with electric field gradients (5 atoms, 3,645 k-points): 1.8 min on 4 vCPUs (Intel Xeon).", "Our DFT code, r²SCAN single point with electric field gradients on a coarser k-mesh as a check (5 atoms, 1,568 k-points): 22 s on 4 vCPUs (Intel Xeon).", "Our DFT code, r²SCAN single point (5 atoms, 784 k-points): 21 s on 4 vCPUs (AMD EPYC).", "Together these used 10 vCPU-minutes."]}}